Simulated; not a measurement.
{"series": "A metal's adatom takes a ligand from the terrace and desorbs (the metal and its face: Re on Re(0001); the element that it takes: O; the atoms of that element that it already has: 1; its other ligands, which are O atoms: 0)", "what_changes": "the atoms of that element on the cell's terrace", "about": "These values are gathered from the members' own records, and the series may have further members that aren't given here. A pair of members is compared in the methods that have both. The methods disagree on it if two put it in opposite orders, each by more than any stated margin, and it's otherwise too close to tell if one is within that margin. Signs are counted likewise. A percentage is null where the mean size is within the margin. Agreement between methods doesn't show that they're right.", "quantities": [{"quantity": "the barrier to the ligand's uptake, from the lowest earlier minimum, in eV", "methods_and_checks": ["Plane-wave PAW DFT on slabs in the DFT code, with no zero-point terms. A learned potential proposed the structures, r²SCAN+rVV10 converged them, and any other method is a single point on those. This sort of step hasn't been checked against measurements. In a related check of 14 measured bonds of H, O, Cl and I atoms to metals, r²SCAN+rVV10 overbound by a mean 12% (28% in the four with a halogen), where RPBE erred by 5%. RPBE has no dispersion term, so can put a state that dispersion binds, as it does a large adsorbed molecule, far too high. The methods' agreement is therefore also counted without it. Each member's path starts from just one arrangement. So a difference of several tenths of an eV, or as much as a barrier itself, may only reflect the side from which the ligand comes, or a missed path."], "members": [{"member": "1", "note": "Its own record lists a doubt. It counts from a form of the surface 0.12 eV below the prepared one. The barrier counts from before a move of 2.7 Å to the path's start, whose own saddle wasn't located. Its path ends 0.51 eV above the lowest adsorbed product found. ", "r²SCAN+rVV10": 0.81, "rev-vdW-DF2": 0.73, "RPBE": 0.79}, {"member": "4", "note": "Its own record lists a doubt. Its path ends 0.45 eV above the lowest adsorbed product found.", "r²SCAN+rVV10": 0.68, "rev-vdW-DF2": 0.57, "RPBE": 0.6}, {"member": "9", "note": "Its own record lists a doubt. Its saddle is very loose, or another motion's. It counts from a form of the surface 0.37 eV below the prepared one. Its path ends 0.77 eV above the lowest adsorbed product found.", "r²SCAN+rVV10": 1.03, "rev-vdW-DF2": 0.94, "RPBE": 1.31}], "agreement": {"margin": 0.03, "all methods but RPBE": {"on_each_member's_sign": {"agree": 3, "disagree": 0}, "on_each_pair's_order": {"agree": 3, "disagree": 0}}, "all methods": {"on_each_member's_sign": {"agree": 3, "disagree": 0}, "on_each_pair's_order": {"agree": 3, "disagree": 0}}, "rev-vdW-DF2 against r²SCAN+rVV10": {"on_each_member's_sign": {"agree": 3, "disagree": 0}, "on_each_pair's_order": {"agree": 3, "disagree": 0}, "mean_difference": -0.0933, "mean_absolute_difference_as_percent_of_the_mean_size": 11.1, "mean_absolute_difference_in_changes_between_members_as_percent_of_their_mean_size": 8.6}, "RPBE against r²SCAN+rVV10": {"on_each_member's_sign": {"agree": 3, "disagree": 0}, "on_each_pair's_order": {"agree": 3, "disagree": 0}, "mean_difference": 0.06, "mean_absolute_difference_as_percent_of_the_mean_size": 15.1, "mean_absolute_difference_in_changes_between_members_as_percent_of_their_mean_size": 102.9}}}, {"quantity": "the reaction energy of the ligand's uptake, to the lowest adsorbed product found, in eV", "methods_and_checks": ["Plane-wave PAW DFT on slabs in the DFT code, with no zero-point terms. A learned potential proposed the structures, r²SCAN+rVV10 converged them, and any other method is a single point on those. This sort of step hasn't been checked against measurements. In a related check of 14 measured bonds of H, O, Cl and I atoms to metals, r²SCAN+rVV10 overbound by a mean 12% (28% in the four with a halogen), where RPBE erred by 5%. RPBE has no dispersion term, so can put a state that dispersion binds, as it does a large adsorbed molecule, far too high. The methods' agreement is therefore also counted without it."], "members": [{"member": "1", "note": "Its own record lists a doubt. It counts from a form of the surface 0.12 eV below the prepared one.", "r²SCAN+rVV10": -0.06, "rev-vdW-DF2": -0.09, "RPBE": -0.05}, {"member": "4", "note": "Its own record lists a doubt.", "r²SCAN+rVV10": -0.21, "rev-vdW-DF2": -0.29, "RPBE": -0.24}, {"member": "9", "note": "Its own record lists a doubt. It counts from a form of the surface 0.37 eV below the prepared one.", "r²SCAN+rVV10": -0.04, "rev-vdW-DF2": -0.15, "RPBE": -0.27}], "agreement": {"margin": 0.03, "all methods but RPBE": {"on_each_member's_sign": {"agree": 3, "disagree": 0}, "on_each_pair's_order": {"agree": 2, "disagree": 0, "too_close_to_tell": 1}}, "all methods": {"on_each_member's_sign": {"agree": 3, "disagree": 0}, "on_each_pair's_order": {"agree": 1, "disagree": 0, "too_close_to_tell": 2}}, "rev-vdW-DF2 against r²SCAN+rVV10": {"on_each_member's_sign": {"agree": 3, "disagree": 0}, "on_each_pair's_order": {"agree": 2, "disagree": 0, "too_close_to_tell": 1}, "mean_difference": -0.0733, "mean_absolute_difference_as_percent_of_the_mean_size": 71.0, "mean_absolute_difference_in_changes_between_members_as_percent_of_their_mean_size": 47.1}, "RPBE against r²SCAN+rVV10": {"on_each_member's_sign": {"agree": 3, "disagree": 0}, "on_each_pair's_order": {"agree": 1, "disagree": 0, "too_close_to_tell": 2}, "mean_difference": -0.0833, "mean_absolute_difference_as_percent_of_the_mean_size": 87.1, "mean_absolute_difference_in_changes_between_members_as_percent_of_their_mean_size": 141.2}}}, {"quantity": "the desorption energy of the lowest adsorbed product found, in eV", "methods_and_checks": ["Plane-wave PAW DFT on slabs in the DFT code, with no zero-point terms. A learned potential proposed the structures, r²SCAN+rVV10 converged them, and any other method is a single point on those. This sort of step hasn't been checked against measurements. In a related check of 14 measured bonds of H, O, Cl and I atoms to metals, r²SCAN+rVV10 overbound by a mean 12% (28% in the four with a halogen), where RPBE erred by 5%. RPBE has no dispersion term, so can put a state that dispersion binds, as it does a large adsorbed molecule, far too high. The methods' agreement is therefore also counted without it."], "members": [{"member": "1", "note": "Its own record lists a doubt.", "r²SCAN+rVV10": 5.98, "rev-vdW-DF2": 5.81, "RPBE": 4.52}, {"member": "4", "note": "Its own record lists a doubt.", "r²SCAN+rVV10": 6.04, "rev-vdW-DF2": 5.89, "RPBE": 4.55}, {"member": "9", "note": "Its own record lists a doubt.", "r²SCAN+rVV10": 4.96, "rev-vdW-DF2": 4.81, "RPBE": 3.62}], "agreement": {"margin": 0.03, "all methods but RPBE": {"on_each_member's_sign": {"agree": 3, "disagree": 0}, "on_each_pair's_order": {"agree": 3, "disagree": 0}}, "all methods": {"on_each_member's_sign": {"agree": 3, "disagree": 0}, "on_each_pair's_order": {"agree": 2, "disagree": 0, "too_close_to_tell": 1}}, "rev-vdW-DF2 against r²SCAN+rVV10": {"on_each_member's_sign": {"agree": 3, "disagree": 0}, "on_each_pair's_order": {"agree": 3, "disagree": 0}, "mean_difference": -0.157, "mean_absolute_difference_as_percent_of_the_mean_size": 2.8, "mean_absolute_difference_in_changes_between_members_as_percent_of_their_mean_size": 1.9}, "RPBE against r²SCAN+rVV10": {"on_each_member's_sign": {"agree": 3, "disagree": 0}, "on_each_pair's_order": {"agree": 2, "disagree": 0, "too_close_to_tell": 1}, "mean_difference": -1.43, "mean_absolute_difference_as_percent_of_the_mean_size": 25.3, "mean_absolute_difference_in_changes_between_members_as_percent_of_their_mean_size": 13.9}}}, {"quantity": "the reaction energy, to the product in the gas, in eV", "methods_and_checks": ["Plane-wave PAW DFT on slabs in the DFT code, with no zero-point terms. A learned potential proposed the structures, r²SCAN+rVV10 converged them, and any other method is a single point on those. This sort of step hasn't been checked against measurements. In a related check of 14 measured bonds of H, O, Cl and I atoms to metals, r²SCAN+rVV10 overbound by a mean 12% (28% in the four with a halogen), where RPBE erred by 5%. RPBE has no dispersion term, so can put a state that dispersion binds, as it does a large adsorbed molecule, far too high. The methods' agreement is therefore also counted without it."], "members": [{"member": "1", "note": "Its own record lists a doubt. It counts from a form of the surface 0.12 eV below the prepared one.", "r²SCAN+rVV10": 5.93, "rev-vdW-DF2": 5.72, "RPBE": 4.48}, {"member": "4", "note": "Its own record lists a doubt.", "r²SCAN+rVV10": 5.82, "rev-vdW-DF2": 5.6, "RPBE": 4.31}, {"member": "9", "note": "Its own record lists a doubt. It counts from a form of the surface 0.37 eV below the prepared one.", "r²SCAN+rVV10": 4.92, "rev-vdW-DF2": 4.67, "RPBE": 3.36}], "agreement": {"margin": 0.03, "all methods but RPBE": {"on_each_member's_sign": {"agree": 3, "disagree": 0}, "on_each_pair's_order": {"agree": 3, "disagree": 0}}, "all methods": {"on_each_member's_sign": {"agree": 3, "disagree": 0}, "on_each_pair's_order": {"agree": 3, "disagree": 0}}, "rev-vdW-DF2 against r²SCAN+rVV10": {"on_each_member's_sign": {"agree": 3, "disagree": 0}, "on_each_pair's_order": {"agree": 3, "disagree": 0}, "mean_difference": -0.227, "mean_absolute_difference_as_percent_of_the_mean_size": 4.1, "mean_absolute_difference_in_changes_between_members_as_percent_of_their_mean_size": 4.0}, "RPBE against r²SCAN+rVV10": {"on_each_member's_sign": {"agree": 3, "disagree": 0}, "on_each_pair's_order": {"agree": 3, "disagree": 0}, "mean_difference": -1.51, "mean_absolute_difference_as_percent_of_the_mean_size": 27.1, "mean_absolute_difference_in_changes_between_members_as_percent_of_their_mean_size": 10.9}}}]}